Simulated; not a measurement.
{"series": "V on In's site in ordered InGaZnO4, at each charge, as a scatterer of heat", "what_changes": "the charge", "about": "These values are gathered from the members' own records, and the series may have further members that aren't given here. A pair of members is compared in the methods that have both. The methods disagree on it if two put it in opposite orders, each by more than any stated margin, and it's otherwise too close to tell if one is within that margin. Signs are counted likewise. A percentage is null where the mean size is within the margin. Agreement between methods doesn't show that they're right.", "quantities": [{"quantity": "the thermal resistivity that 1e20 defects per cm³ add at 300 K, in m K/kW", "methods_and_checks": ["Each value is from VASP's force constants in that method, our T-matrix for one defect, and phono3py's Boltzmann equation, with our own sum over the three lowest branches. HSE06 and PBEsol take part of their force constants from r²SCAN, so the three aren't independent. Scattering by free carriers is left out, and for dopants that give them the measured added resistivity is typically four times r²SCAN's. For other impurities r²SCAN's is typically off by a factor of 1.6, either way. Both missed our pass mark of 1.5. Defects nearly always lower the conductivity, so the tally of signs says little here."], "members": [{"member": "a charge of +2", "r²SCAN": 13.2, "HSE06": 14.9, "PBEsol": 14.9}, {"member": "a charge of +1", "r²SCAN": 7.53, "PBEsol": 8.41}], "agreement": {"all methods": {"on_each_member's_sign": {"agree": 2, "disagree": 0}, "on_each_pair's_order": {"agree": 1, "disagree": 0}}, "PBEsol against r²SCAN": {"on_each_member's_sign": {"agree": 2, "disagree": 0}, "on_each_pair's_order": {"agree": 1, "disagree": 0}, "mean_difference": 1.29, "mean_absolute_difference_as_percent_of_the_mean_size": 12.4, "mean_absolute_difference_in_changes_between_members_as_percent_of_their_mean_size": 14.5}}}, {"quantity": "the fall in the conductivity, as a mean over directions, at 300 K with 1e20 defects per cm³, in per cent", "methods_and_checks": ["Each value is from VASP's force constants in that method, our T-matrix for one defect, and phono3py's Boltzmann equation, with our own sum over the three lowest branches. HSE06 and PBEsol take part of their force constants from r²SCAN, so the three aren't independent. Scattering by free carriers is left out, and for dopants that give them the measured added resistivity is typically four times r²SCAN's. For other impurities r²SCAN's is typically off by a factor of 1.6, either way. Both missed our pass mark of 1.5. Defects nearly always lower the conductivity, so the tally of signs says little here."], "members": [{"member": "a charge of +2", "r²SCAN": 24.6, "HSE06": 27.5, "PBEsol": 25.8}, {"member": "a charge of +1", "r²SCAN": 15.6, "PBEsol": 16.4}], "agreement": {"margin": 1.0, "all methods": {"on_each_member's_sign": {"agree": 2, "disagree": 0}, "on_each_pair's_order": {"agree": 1, "disagree": 0}}, "PBEsol against r²SCAN": {"on_each_member's_sign": {"agree": 2, "disagree": 0}, "on_each_pair's_order": {"agree": 1, "disagree": 0}, "mean_difference": 1.0, "mean_absolute_difference_as_percent_of_the_mean_size": 5.0, "mean_absolute_difference_in_changes_between_members_as_percent_of_their_mean_size": 4.4}}}, {"quantity": "the guest's mean stiffness against being moved alone, as a change in per cent from that of the atom that it replaces", "methods_and_checks": ["Each value is from VASP's force constants in that method, our T-matrix for one defect, and phono3py's Boltzmann equation, with our own sum over the three lowest branches. HSE06 and PBEsol take part of their force constants from r²SCAN, so the three aren't independent. Scattering by free carriers is left out, and for dopants that give them the measured added resistivity is typically four times r²SCAN's. For other impurities r²SCAN's is typically off by a factor of 1.6, either way. Both missed our pass mark of 1.5."], "members": [{"member": "a charge of +2", "r²SCAN": 50.0, "HSE06": 70.0, "PBEsol": 54.0}, {"member": "a charge of +1", "r²SCAN": 2.0, "PBEsol": 2.0}], "agreement": {"margin": 2.0, "all methods": {"on_each_member's_sign": {"agree": 1, "disagree": 0, "too_close_to_tell": 1}, "on_each_pair's_order": {"agree": 1, "disagree": 0}}, "PBEsol against r²SCAN": {"on_each_member's_sign": {"agree": 1, "disagree": 0, "too_close_to_tell": 1}, "on_each_pair's_order": {"agree": 1, "disagree": 0}, "mean_difference": 2.0, "mean_absolute_difference_as_percent_of_the_mean_size": 7.7, "mean_absolute_difference_in_changes_between_members_as_percent_of_their_mean_size": 8.3}}}]}